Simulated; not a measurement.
{"formula": "Ba2ZnF6", "space_group": "Cmce", "property": "Seebeck coefficient against doping and temperature", "of": {"carriers": "holes"}, "method": {"name": "Boltzmann equation at a constant relaxation time, on HSE06's bands with spin–orbit coupling, as our own script fitted them to its levels and r²SCAN's", "program": "The DFT code and BoltzTraP2 26.3.1", "known_error": "In our only tests with gaps over 1 eV in r²SCAN, on three oxides and TiCoSb, whose gaps reach 2.2 eV, it fell short of all 14 measured coefficients, typically by a third. Our checks add no k-points between the lines that a note describes, so a value can occasionally be off by several times what they show, above all where many bands cross near an edge, as in a supercell."}, "notes": ["Each mass is that of one parabolic band with as many holes and the same conductivity or Seebeck coefficient.", "While one sign of carrier conducts, the coefficient depends on how the relaxation time changes with energy, and not on its length. The second set of values has scattering in proportion to the density of states, which in doped crystals missed measurements by more, nearly always falling short, and sometimes had the wrong sign.", "Doping only moves the Fermi level in the static crystal's bands, which is crude at 10²¹ per cm³. Phonon drag and polarons are left out, and whether the crystal can be so doped or so heated isn't calculated.", "The remaining notes are on the crystal's structure and ground state.", "The gap of a halide in r²SCAN is typically 25 to 35% too narrow, by our tests."], "caution": "Some of these results are doubtful; see the notes after them.", "values": {"net_doping_per_cm3": [1e+18, 1e+19, 1e+20, 1e+21], "seebeck_coefficient_microvolt_per_K": {"300 K": [768, 570, 373, 188], "600 K": [825, 627, 428, 228], "900 K": [844, 645, 446, 245]}, "seebeck_coefficient_with_scattering_by_density_of_states_microvolt_per_K": {"300 K": [734, 536, 340, 177], "600 K": [843, 645, 447, 255], "900 K": [872, 673, 475, 275]}, "seebeck_coefficient_by_axis_microvolt_per_K": {"a": {"300 K": [null, null, null, null], "600 K": [null, null, null, null], "900 K": [null, null, null, null]}, "b": {"300 K": [768, 570, 373, 188], "600 K": [825, 626, 428, 228], "900 K": [843, 644, 446, 244]}, "c": {"300 K": [768, 570, 373, 188], "600 K": [825, 627, 428, 228], "900 K": [844, 645, 446, 245]}}, "conductivity_over_relaxation_time_1e18_per_ohm_m_s": {"300 K": [0.0049, 0.049, 0.49, 5.0], "600 K": [0.005, 0.05, 0.5, 5.0], "900 K": [0.0048, 0.048, 0.48, 4.8]}, "conductivity_over_relaxation_time_by_axis_1e18_per_ohm_m_s": {"a": {"300 K": [null, null, null, null], "600 K": [null, null, null, null], "900 K": [null, null, null, null]}, "b": {"300 K": [0.0074, 0.074, 0.74, 7.5], "600 K": [0.0075, 0.075, 0.75, 7.5], "900 K": [0.0072, 0.072, 0.72, 7.2]}, "c": {"300 K": [0.0074, 0.074, 0.74, 7.5], "600 K": [0.0074, 0.074, 0.74, 7.4], "900 K": [0.0073, 0.072, 0.72, 7.2]}}, "fermi_level_below_the_valence_band_top_eV": {"300 K": [-0.17, -0.11, -0.05, 0.03], "600 K": [-0.38, -0.26, -0.14, -0.01], "900 K": [-0.61, -0.43, -0.25, -0.06]}, "conductivity_mass_in_electron_masses": {"300 K": [5.7, 5.7, 5.7, 5.7], "600 K": [5.7, 5.7, 5.7, 5.7], "900 K": [5.8, 5.8, 5.8, 5.9]}, "seebeck_mass_in_electron_masses": {"300 K": [8.4, 8.4, 8.4, 8.6], "600 K": [6.5, 6.5, 6.5, 6.1], "900 K": [5.0, 5.0, 5.0, 4.7]}, "highest_power_factor_over_relaxation_time_1e10_W_per_m_K2_s": {"300 K": 18, "600 K": 26, "900 K": 29}, "doping_at_that_power_factor_per_cm3": {"300 K": 1e+21, "600 K": 1e+21, "900 K": 1e+21}, "seebeck_coefficient_at_that_power_factor_microvolt_per_K": {"300 K": 188, "600 K": 228, "900 K": 245}, "gap_of_these_bands_eV": 7.41}, "structure": {"cell": {"a": 16.207, "b": 5.787, "c": 5.787}, "sites": [["Ba", "8d", 0.3491, 0, 0], ["Zn", "4a", 0, 0, 0], ["F", "8d", 0.1192, 0, 0], ["F", "8e", 0.25, 0.2483, 0.25], ["F", "8f", 0, 0.1968, 0.6968]], "relaxed_in": "r²SCAN", "starting_structure": "a guess, made by putting other elements into another crystal's structure, and relaxing or resizing it with learned potentials"}, "ground_state": {"method": "r²SCAN", "program": "dft", "energy_above_hull_meV_per_atom": 0, "magnetic_order": "none"}, "notes_on_the_results": {"notes": ["The holes are so heavy that they may hop rather than move in bands, which the calculation assumes.", "The bands are r²SCAN's, corrected by a fit to HSE06's own levels at 36 k-points. Near the edges the fit misses a point that is left out of it by about 5 meV, on average.", "The bands have a gap of 7.41 eV, against a gap of 5.77 eV in r²SCAN with spin–orbit coupling.", "Within 0.3 eV of their top, the valence bands have maxima at the zone-boundary point k = (1, 0, 0) (one valley), at the zone-boundary point k = (0.5, 0.5, 0.5) (one valley, 0.08 eV lower) and at the zone-boundary point k = (1, 0, 0) (one valley, 0.30 eV lower). Here k is in the reciprocal axes of the conventional cell. Valleys with a barrier of under 15 meV between them count as one. Where two bands cross, the interpolation can make the crossing look like a valley.", "The sums count the calculated bands' states within 1.2 eV of the band edges, with BoltzTraP2's limit on the Fermi function's argument (fd._FD_XMAX) set to 60. For the second set, our script finds the mean squared velocity at each energy in bins of 0.005 meV, on up to eight randomly shifted k-meshes.", "BoltzTraP2 interpolated the bands from 458 k-points that symmetry leaves distinct, and misses further points near the edges by about 1 meV. The crystal's lattice planes lie up to 8.1 Å apart, so each k-point near a band edge was put on a line of 16 across the zone, at right angles to those planes. As a check, the sums were repeated with lines of half as many, and with a Fourier series that is smoother from one line to the next, each time with other random shifts. That changes the given tables of Seebeck coefficients and conductivities by 5% or less, with a coefficient's size taken as at least 86 μV/K and at most 500. Any that it changes by over 5%, or doesn't give, is null, as is an axis's coefficient wherever its conductivity is. So is any mass or power factor that rests on one, or itself changes by over 10%, or whose best doping isn't settled. The values along an axis are null wherever it conducts under 2% as well as the best, since the fit's errors of a few meV can exceed the bands' own dispersion along it.", "The values without an axis are for grains of all orientations side by side. It can conduct under 5% as well along a as it does at best, so the coefficient there is of little use.", "The highest power factor is sought among the dopings of 10¹⁷ to 10²¹ per cm³ that give the coefficient the carriers' own sign, and leave the Fermi level within 0.5 eV of the gap. At 300, 600 and 900 K it is still rising at one of those limits."]}, "run_times": {"this_property": ["r²SCAN+SOC single point with band energies, 5 runs (18 atoms, 36 k-points): from 8 s (bands at 6 k-points) to 37 s (bands at 77 k-points) on 16 vCPUs (AMD EPYC), summing to 1.7 min.", "Gaussian-process model of a hybrid's correction to the bands, 3 runs: 1 to 2 s each on 4 vCPUs, summing to 4 s.", "HSE06+SOC single point with band energies, 2 runs (18 atoms, 15 k-points, light settings): 74 s (bands at 12 k-points) and 76 s (bands at 18 k-points) on 16 vCPUs (AMD EPYC).", "r²SCAN+SOC single point with band energies, 3 runs (18 atoms, 36 k-points): from 78 s to 3.5 min (both of those: bands at 92 k-points) on 16 vCPUs (Intel Xeon), summing to 6.2 min.", "BoltzTraP2, band interpolation and Boltzmann transport, 3 runs (18 atoms): from 17 s (12 bands, 268 irreducible k-points) to 25 s (13 bands, 458 irreducible k-points) on 4 vCPUs (AMD EPYC), summing to 64 s.", "BoltzTraP2, band interpolation and search for valleys (18 atoms, 13 bands, 187 irreducible k-points): 3 s on 4 vCPUs (AMD EPYC).", "Together these used 2.9 vCPU-hours."]}}